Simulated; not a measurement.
{"formula": "BaRhSb", "space_group": "P2_13", "property": "Mössbauer parameters", "of": {"nucleus": "121Sb"}, "method": {"name": "r²SCAN+rVV10", "program": "dft", "known_error": "In our tests its isomer shifts missed 16 measured ones by 0.5 mm/s on average, and its quadrupole couplings missed 83 measured ones of various elements, three of them Sb's, by 10% in the median."}, "notes": ["The parameters are for atoms at rest. Velocities are for the γ ray of 37.13 keV. The coupling is eQVzz, for the ground level's tabulated quadrupole moment Q of −543 mb (Stone, IAEA, INDC(NDS)-0833, 2021).", "The isomer shift is against InSb, from the density at the nucleus by a straight line that is fitted to the measured shifts of 16 sites. In our tests that line put InSb itself at +0.47 mm/s, and not at zero. How well it ranks similar crystals hasn't been tested.", "Spin–orbit coupling is left out, which can move the gradients at and beside Sb. In our tests it moved some heavy elements' by next to nothing, and Bi's in Bi₂Se₃ by over half."], "values": {"sites": {"Sb": {"isomer_shift_mm_per_s": 1.41, "quadrupole_coupling_mm_per_s": -6.19, "Vzz_1e21_V_per_m2": 14.1, "asymmetry": 0, "Vzz_axis": "along ⟨111⟩"}}}, "structure": {"cell": {"a": 7.01}, "sites": [["Ba", "4a", 0.1025, 0.1025, 0.1025], ["Rh", "4a", 0.8362, 0.8362, 0.8362], ["Sb", "4a", 0.4095, 0.4095, 0.4095]], "relaxed_in": "r²SCAN+rVV10", "starting_structure": "a calculated one from the Open Quantum Materials Database"}, "ground_state": {"method": "r²SCAN+rVV10", "program": "dft", "energy_above_hull_meV_per_atom": 18, "magnetic_order": "none"}, "notes_on_the_results": {"notes": ["By Löwdin's projections, Sb's valence shell holds 1.51 s and 3.47 p electrons, of which the p orbital along the axis of Vzz holds 1.15 electrons, and the two across it 1.16 each on average. These counts move charge from anions to cations, so they compare only between sites with like neighbours, and to about 0.03 electron. In our tests an imbalance of under 0.2 electron followed the gradient poorly. In a few test crystals an s electron was worth about −19 mm/s of shift, and a p electron +1.", "The remaining notes are on the crystal's structure and ground state.", "The crystal lies 18 meV per atom above another structure of this formula, one built by analogy with a form of BaRhSn, in space group P2_1/c."]}, "run_times": {"this_property": ["r²SCAN+rVV10 single point with electric field gradients (12 atoms, 9×9×9 k-mesh): 18 s on 16 vCPUs (AMD EPYC).", "r²SCAN+rVV10 single point with electric field gradients (12 atoms, 250 k-points): 40 s on 4 vCPUs (AMD EPYC).", "r²SCAN+rVV10 single point (12 atoms, 250 k-points): 49 s on 4 vCPUs (AMD EPYC).", "Together these used 11 vCPU-minutes."]}}